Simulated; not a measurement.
{"formula": "Cs3Ac3PaS8", "space_group": "R-3m", "property": "magnetic ordering temperature, exchange couplings and magnons", "method": {"name": "r²SCAN+rVV10 fit to collinear orders' energies, with a classical Monte Carlo", "program": "The DFT code and UppASD 6.0.2", "known_error": "Our tests had too few crystals with such spins to give its error."}, "notes": ["These values belong to the calculated collinear order, which may well not be the real one, and another order would have others.", "The couplings are from the energies of collinear orders, with the relaxed crystal held. 6 runs were made, in cells of up to 30 atoms. The k-meshes have 18 to 25 points.", "The Curie–Weiss temperature is much rougher than an ordering temperature, and can have the wrong sign where couplings compete.", "With the same couplings, quantum spins S would have mean-field and Curie–Weiss temperatures (S + 1)/S times as large as these classical ones.", "The remaining notes are on the crystal's structure and ground state.", "Few compounds of Pa have been made, so a missing competing phase is likelier than usual.", "A partly filled 5f shell has several states in r²SCAN, and a calculation can end in one that is up to 0.1 eV per atom above the lowest, with another gap and another ranking of the magnetic orders.", "r²SCAN puts the filled 5f levels of protactinium too high and the empty ones too low, so the real gap may be much wider than r²SCAN's.", "With spin–orbit coupling a gap in r²SCAN+rVV10 is usually too narrow, so it needn't be nearer the real one than the gap without.", "r²SCAN+rVV10 can choose the wrong magnetic order, or give one to a crystal that really has none."], "caution": "Some of these results are doubtful; see the notes after them.", "structure": {"cell": {"a": 8.734, "c": 24.405}, "sites": [["Cs", "9d", 0.5, 0, 0.5], ["Ac", "9e", 0.5, 0, 0], ["Pa", "3a", 0, 0, 0], ["S", "6c", 0, 0, 0.2687], ["S", "18h", 0.1547, 0.8453, 0.0607]], "relaxed_in": "r²SCAN+rVV10", "starting_structure": "a calculated one from the Alexandria database"}, "values": {"curie_temperature_K": null}, "ground_state": {"method": "r²SCAN+rVV10", "program": "dft", "energy_above_hull_meV_per_atom": 35, "magnetic_order": "ferromagnetic", "kind_of_order_is_decided_in_this_method": false}, "notes_on_the_results": {"notes": ["Because of the f moments of Pa, none of the figures below is given as a value.", "They are fitted to E = −Σ J e·e over pairs of unit vectors, so a positive J favours parallel spins. There are 2 couplings, out to 9.6 Å, which take in those of longer bonds. The fit misses the energies by 0.00 meV per spin, where those energies span 0.20 meV per spin. The spins are Pa 1.0 μB, by the orders' net moments. Spin–orbit coupling is left out, and the functional describes the f moments of Pa badly, so what follows may be far from the truth. One of the orders lies 0.20 meV per spin below the calculated order.", "The chief couplings in meV, each with the first atom's number of such neighbours: Pa–Pa −0.04 (6 at 8.73 Å), −0.01 (6 at 9.57 Å).", "All of one atom's couplings add up to: Pa −0.30 meV.", "Cooled in UppASD, the model ends in a spiral or canted state, 0.21 meV per spin below this order. In that state the Pa–Pa pairs at 8.73 Å that are parallel in this order have a mean cosine of −0.49, and the Pa–Pa pairs at 9.57 Å that are parallel in this order have a mean cosine of −0.06.", "In a classical Monte Carlo (UppASD) the cooled state orders at 0.16 K, against 0.50 K in mean field. That state isn't the collinear order that was calculated. In one direction the order has next to no stiffness, so the Monte Carlo's figure depends much on the shape of the sample that was simulated, and isn't given as a value. The Curie–Weiss temperature is −1.2 K for these classical spins.", "The remaining notes are on the crystal's structure and ground state.", "The ground state's moments on protactinium are the spins alone, without the orbital moments that spin–orbit coupling brings. The real moments on protactinium, and their order, may be quite different, or they may vanish.", "The magnetic order is undecided, since the lowest states are too close to rank with confidence. The spins lie 8.7 Å or more apart and hardly couple, so they would be paramagnetic at all but the lowest temperatures."]}, "run_times": {"this_property": ["r²SCAN+rVV10 single point, 6 runs (30 atoms, spin-polarised): from 70 s to 3.0 min (both of those: 24 k-points) on 16 vCPUs, summing to 12 min.", "UppASD, classical Heisenberg Monte Carlo temperature scan with the model's ground state (1 spin and 6 couplings per cell, supercells of some thousands of spins): 20 s on 16 vCPUs (Intel Xeon).", "Together these used 3.3 vCPU-hours."]}}